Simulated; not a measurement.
{"formula": "SrSeO3", "space_group": "P2_1/c", "property": "lattice thermal conductivity", "of": {"temperature_K": 300}, "method": {"name": "the phonons' Boltzmann equation with three-phonon, four-phonon and isotope scattering, and wave-like tunnelling between branches, on forces from r²SCAN+rVV10", "program": "The DFT code, phono3py 4.13 and FourPhonon 1.3, with our own scripts for the force constants", "known_error": "In our tests near 300 K, some in PBEsol, crystals that were too anharmonic for this method or had imaginary modes came out at 0.3 to 4 times the measured value."}, "notes": ["The crystal is taken as perfectly ordered, and any mixing of its elements on one kind of site, as in a solid solution, would usually lower the conductivity, and greatly if their masses differ widely.", "An element's sites are numbered in the order in which the structure lists them.", "Wavevectors q are in the reciprocal axes of the conventional cell.", "The remaining notes are on the crystal's structure and ground state.", "The gap in r²SCAN+rVV10 is typically 20 to 30% too narrow, by our tests."], "caution": "Some of these results are doubtful; see the notes after them.", "values": {"conductivity_W_per_m_K": null}, "structure": {"cell": {"a": 5.706, "b": 6.486, "c": 8.132, "beta": 95.38}, "sites": [["Sr", "4e", 0.1454, 0.215, 0.1746], ["Se", "4e", 0.3424, 0.6927, 0.0823], ["O", "4e", 0.0966, 0.6584, 0.5973], ["O", "4e", 0.3539, -0.0628, 0.7657], ["O", "4e", 0.2296, 0.5087, 0.9479]], "relaxed_in": "r²SCAN+rVV10", "starting_structure": "a calculated one from the Alexandria database"}, "ground_state": {"method": "r²SCAN+rVV10", "program": "dft", "energy_above_hull_meV_per_atom": 71, "magnetic_order": "none"}, "notes_on_the_results": {"notes": ["The conductivity isn't settled, since at 300 K the calculated widths of its phonons are on average 12.5% of their frequencies, and we trust this perturbation theory only up to 8%. Without four-phonon scattering, whose calculated rates are unsure once they are so high, the mean width would be 7.7%. The fitted force constants give no imaginary phonon.", "The solution itself came to 0.65 W/(m K), as a mean over directions. That and the figures below may be far off, and count as no values. In our tests, crystals that were too anharmonic mostly came out at 0.4 to 0.9 times their measured conductivities, but CuI at 4 times. The force constants were fitted to the forces in 70 randomly displaced supercells, with Born charges found by perturbation theory with r²SCAN.", "By direction, the solution came to 0.60 W/(m K) along a, 0.69 along b and 0.67 along c.", "The heat capacity is 2.19 MJ/(m³ K). In displacements as large as classical thermal motion's, the cubic forces are 16% of the harmonic ones. The strongest bonds set that figure, which says little of a loosely held atom. Over all the modes, most of which carry little heat, the phonons' widths are on average 12.5% of their frequencies, and would be 7.7% without four-phonon scattering. Four-phonon collisions make 30% of the scattering of those that carry the heat.", "Half of the heat is carried by phonons below 74 cm⁻¹, and nine tenths below 417, in a spectrum that reaches 819 and whose widest gap runs from 468 to 683. Half is carried by free paths of over 0.65 nm, in modes that hold 4.6% of the heat capacity. Half is carried by phonons that are faster than 1.5 km/s, and half by those that live longer than 0.51 ps. These medians follow whichever modes still carry the heat, so more scattering can raise them.", "By frequency, in steps of 100 cm⁻¹ from zero, the shares of the heat are 59, 22, 4, 2, 7, 0, 1 and 5%, with 1% above 800. By branch, counted from the lowest at each wavevector, the first 6 carry 12, 24, 8, 2, 2 and 2%, and the other 54 together 50%.", "These are the 8 modes with the largest shares of the heat on this mesh of 315 wavevectors, each with its number of equivalent wavevectors, its frequency, speed and lifetime, and their joint share: branch 2 at q = (1/9, 0, 0), ×2, 16 cm⁻¹, 2.4 km/s, 15 ps, 4.5%; branch 2 at q = (0, 1/7, 1/5), ×4, 32 cm⁻¹, 2.9 km/s, 3.8 ps, 3.8%; branch 2 at q = (0, 1/7, 0), ×2, 16 cm⁻¹, 2.1 km/s, 11 ps, 3.1%; branch 2 at q = (1/9, 1/7, 0), ×4, 24 cm⁻¹, 2.8 km/s, 2.9 ps, 2.4%; branch 1 at q = (0, 0, 1/5), ×2, 18 cm⁻¹, 2.3 km/s, 5.0 ps, 2.0%; branch 2 at q = (0, 0, 1/5), ×2, 19 cm⁻¹, 2.3 km/s, 4.8 ps, 1.9%; branch 2 at q = (1/9, 1/7, −1/5), ×4, 31 cm⁻¹, 2.4 km/s, 2.1 ps, 1.4%; branch 3 at q = (1/9, 0, 0), ×2, 22 cm⁻¹, 3.6 km/s, 1.9 ps, 1.3%. The modes nearest Γ also stand for the longer waves that the mesh misses, so their shares, and those of the lowest frequencies, depend on the mesh. The four-phonon rates are sampled at random, so the lifetime and share of a mode that is scattered mostly that way can be far off.", "It would be 24% higher without four-phonon scattering, the same with one isotope of each element, and 1% lower by relaxation times, which treat every collision as resisting the flow. Tunnelling between modes gives 61% of it, or 0.40 W/(m K), which is left out of the shares of the heat above. Our own correction for the longest sound waves, which phono3py's mesh samples poorly, gives 4% of the conductivity. In grains of 100 nm, whose walls scatter every phonon, it is 0.64 W/(m K), or 98% as much. That includes 0.40 W/(m K) of tunnelling, which was calculated again with the walls' scattering added to the modes' widths. Of the heat in those grains, tunnelling aside, half is carried below 81 cm⁻¹ and nine tenths below 422, and the lowest three branches carry 41%. With tunnelling, the conductivity within such a grain is 0.58 W/(m K) along a, 0.68 along b and 0.66 along c. Tunnelling isn't calculated again for the mean values without four-phonon scattering and with one isotope of each element, but is held at 0.40 W/(m K).", "By the fitted force constants, the lowest optical mode at Γ is 41 cm⁻¹, moving the atoms mostly along a, with 57% of its kinetic energy on Sr, 33% on O (25% on O2) and 11% on Se; and the lowest mode of the waves that double the cell, at q = (0, 1/2, 0), is 15 cm⁻¹, with 51% of its kinetic energy on Sr, 29% on O (18% on O2) and 19% on Se. Under 40 cm⁻¹ the fit can be off by tens of cm⁻¹, and can hide a weak instability. A mode can be low because its atoms are heavy, so these shares needn't show which atom is held most loosely.", "At 300 K its phonons are strongly damped. Heat then also shifts their frequencies, which is left out, and can change the value by a third or more.", "In its harmonic spectrum, by frozen waves, a mode at Γ or on the zone's boundary is too soft, beside the calculation's noise, to be sure of its frequency or that it's real.", "The remaining notes are on the crystal's structure and ground state.", "The crystal's relaxation moved far from the starting structure.", "The crystal's strongest bonds, judged by their lengths, formed layers before its relaxation, and now form a three-dimensional network.", "The crystal lies 71 meV per atom above another structure of this formula, a measured one (COD 2213989) in space group P2_1/m."]}, "run_times": {"this_property": ["Drawing of randomly displaced supercells: 2 s on 4 vCPUs (AMD EPYC).", "r²SCAN+rVV10 single point, 74 runs: from 8 s (100 atoms, 2 k-points) to 45 s (100 atoms, 6 k-points) on 16 vCPUs, summing to 26 min.", "r²SCAN DFPT permittivity and Born charges with their ground state (20 atoms, 36 k-points, further k-points of its own for the field's response): 15 s on 16 vCPUs (Intel Xeon).", "phono3py and FourPhonon, phonon Boltzmann transport with three-phonon scattering and randomly sampled four-phonon processes, after a fit of force constants to given forces (20 atoms, 315 three-phonon q-points): 3.2 min on 16 vCPUs (AMD EPYC).", "Together these used 7.8 vCPU-hours."]}}